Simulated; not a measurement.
{"fragment": "AlH2(dmap)", "formula": "AlC5H14NO", "abbreviations": {"dmap": "1-dimethylamino-2-propoxide, C5H12NO"}, "face": "θ-CuAl₂(101)", "about": "Part of a network of reactions for the thermal atomic layer deposition of CuAl2 on itself. The slab was cut from the crystal at rev-vdW-DF2's lattice (a = 6.044, c = 4.870 Å), and is 6.3 Å thick, with its lowest 42% of atoms held and Al and Cu outermost. In rev-vdW-DF2 its surface energy is 20% above that of the lowest face that was tried, (001), at chemical potentials midway between those of the film's equilibria with its two neighbouring solids. In rev-vdW-DF2's tests of this slab with Cl, CO and an adatom, a finer k-mesh than the energies' moved an energy of adsorption by up to 0.03 eV (2.5%), a wider cell (where the site was the same) by 0.01 eV (1.1%), and more held layers by 0.11 eV (10.4%), where the percentages are of those energies' mean size. By rev-vdW-DF2's static energies this ending would take up more Al even at the film's Al-poor limit, so a lone fragment here binds to a face that would probably be partly covered. The film is taken to be this form of the crystal, though it may grow in another, or be amorphous.", "method": "Plane-wave PAW DFT. rev-vdW-DF2 made the structures and vibrations, from starts that learned potentials proposed, and r²SCAN+rVV10, optB88-vdW and RPBE are single points on those structures. optB88-vdW is close kin to rev-vdW-DF2, so their agreement shows little, and RPBE has no dispersion, so it binds large fragments too weakly. A star marks what is adsorbed. Each fragment is alone in its cell on a clean face, where a film that grows is crowded and rough. Energies are electronic, with no zero-point energy unless they say so. The slab is Al48Cu24, with its lowest 30 atoms held, in a cell of 1.41 nm² by 25 Å, with a dipole correction. Its k-mesh is 2×2 shifted for structures and 3×3 shifted for energies, which are extrapolated from a Gaussian smearing of 0.2 eV. Each energy had a search for lower electronic states. rev-vdW-DF2's also tested for a magnet, and the other methods have spin only where it found one. Free molecules and solids were relaxed in rev-vdW-DF2 too, in cells and meshes of their own, and each method has one cutoff for them and the slab. Atoms count as bonded within 1.22 times the sum of their covalent radii plus 0.1 Å, and hollows of different stacking aren't told apart. Wavenumbers are with the slab held still, so by the reduced mass the stretch of a bond to one of its atoms is too low, by up to about half where that atom is much the lighter.", "search": "The learned potential PET-MAD relaxed 112 starts, which were made by docking it at random sites. It then tried 96 changes to the lowest. Another learned potential relaxed 144 more starts. DFT relaxed 6 of the proposed structures.", "known_errors": ["Against 9 binding energies of H, O and small molecules on Ru, Rh and Ir, derived from measurements, the mean absolute error was 0.33 eV (29% of the mean size) in rev-vdW-DF2, 0.49 (43%) in r²SCAN+rVV10, 0.33 (29%) in optB88-vdW and 0.29 (25%) in RPBE. In rev-vdW-DF2, all of them were too strong. RPBE's error is mostly that of NH₃ and two alkanes, which it binds too weakly or not at all. In rev-vdW-DF2, 7 differences between them of over 0.2 eV (0.61 on average) were 25% off, and 100% had the right sign. So rev-vdW-DF2 missed our pass mark (0.2 eV and 25%, with differences under 50% off and 85% right in sign). Trends between faces are barely tested. No measured case had a halogen, a precursor or a large ligand, or was on Mo or a compound.", "In all 26 whole reactions that were checked against tabulated enthalpies (of metal halides, carbonyls and RuO₄), all four methods put the way from the gaseous precursor to the film too far uphill, by a mean 1.6 to 1.9 eV a molecule (47% to 57% of the mean size). Their spread doesn't show this error, and how it's shared among the steps is unknown.", "A random 75 early fragments were searched again, about three times as hard and from another seed. In rev-vdW-DF2 that found a state over 0.1 eV lower (3% of a mean formation energy) in 6 of them, by at most 0.8 eV. The larger ones among them had had about 50 to 65 starts on PET-MAD, where later ones have 112."], "first_starts_that_became_something_else_on_PET-MAD": {"AlH(dmap)* + H*": 34, "Al(dmap)* + 2 H*": 2}, "adsorption_energy_eV": {"reaction": "AlH2(dmap)(g) → AlH2(dmap)*", "rev-vdW-DF2": -1.74, "r²SCAN+rVV10": -2.23, "optB88-vdW": -1.74, "RPBE": -0.61, "range": "1.62 eV, 103% of their mean size (0.49 eV without RPBE)", "signs": "agree"}, "formation_energy_eV": {"reaction": "Al(solid) + 5 CH4(g) + H2O(g) + NH3(g) → AlH2(dmap)* + 5.5 H2(g)", "rev-vdW-DF2": 1.99, "r²SCAN+rVV10": 2.06, "optB88-vdW": 1.72, "RPBE": 4.48, "range": "2.76 eV, 108% of their mean size (0.34 eV without RPBE)", "signs": "agree"}, "desorption": {"about": "Whole, by detailed balance with an ideal gas, assuming that every collision sticks with no barrier, on 15 sites a nm². It may react sooner. The adsorbate's atoms vibrate harmonically on a rigid slab, with imaginary modes and those under 50 cm⁻¹ raised to that, which understates the entropy of what is loosely bound.", "°C": [200, 300, 400], "rev-vdW-DF2_zero_point_change_on_adsorbing_eV": -0.0, "free_energy_of_adsorption_at_10_Pa_eV": {"rev-vdW-DF2": [-0.35, -0.06, 0.22], "r²SCAN+rVV10": [-0.84, -0.55, -0.27], "optB88-vdW": [-0.34, -0.06, 0.22], "RPBE": [0.78, 1.07, 1.35]}, "log10_rate_constant_per_s": {"rev-vdW-DF2": [0.1, 3.3, 5.4], "r²SCAN+rVV10": [-5.1, -1.1, 1.7], "optB88-vdW": [0.2, 3.3, 5.4], "RPBE": [12.2, 13.2, 13.9], "range": [17.3, 14.3, 12.2], "range_without_RPBE": [5.3, 4.4, 3.7]}}, "in_rev-vdW-DF2": {"bonded": "Al to 2 Al and 1 Cu; O to 1 Al; H to 1 Al and 1 Cu", "bonds_to_the_slab_Å": {"Al1–Cu(s)": [2.37], "Al1–Al(s)": [2.83, 3.13], "O8–Al(s)": [1.9], "H21–Cu(s)": [1.71], "H21–Al(s)": [1.88]}, "own_bonds_Å": {"C2–C6": 1.52, "Al1–O8": 1.87, "C6–O8": 1.45, "C6–C9": 1.53, "Al1–N12": 2.08, "C9–N12": 1.49, "N12–C13": 1.48, "N12–C17": 1.48, "Al1–H22": 1.6}, "bader_charge_e": -0.16, "bader_charges_e": {"Al1": 2.15, "C2": 0.02, "C6": 0.46, "O8": -1.44, "C9": 0.28, "N12": -1.11, "C13": 0.29, "C17": 0.28}, "work_function_eV": {"clean": 4.6, "with_it": 3.1}, "d_band_centre_of_the_bonded_atoms_when_clean_eV": -3.3, "largest_move_of_a_slab_atom_Å": 0.15, "wavenumbers_cm-1": "41 51 68 86 127 143 176 187 234 246 255 258 300 307 346 387 415 475 482 504 522 562 594 628 686 819 834 904 918 978 1004 1036 1068 1081 1096 1112 1162 1172 1225 1258 1294 1330 1350 1362 1390 1413 1427 1428 1431 1442 1443 1451 1455 1833 2910 2920 2924 2932 2938 2981 3007 3008 3011 3017 3034 3045", "poses_and_their_eV_above_it_on_the_structures_mesh": [["Al to 2 Al and 1 Cu; O to 1 Al; H to 1 Al and 1 Cu", 0.0], ["Al to 1 Al and 1 Cu; O to 1 Al; H to 1 Cu", 0.02], ["Al to 2 Al and 1 Cu; O to 1 Al; H to 1 Al", 0.03], ["Al to 2 Al and 1 Cu; O to 1 Al; H to 1 Al", 0.07], ["Al to 1 Al and 1 Cu; O to 1 Al; H to 1 Al and 1 Cu", 0.08], ["Al to 4 Al and 1 Cu; O to 1 Al; H to 1 Al (×2)", 0.38]], "structure_Å": "Al1 0.00 0.00 1.83; C2 2.36 -2.79 3.35; H3 2.92 -1.86 3.57; H4 2.34 -3.41 4.25; H5 2.90 -3.34 2.56; C6 0.96 -2.47 2.88; H7 0.45 -3.40 2.58; O8 0.99 -1.58 1.73; C9 0.15 -1.73 3.96; H10 0.79 -0.97 4.44; H11 -0.21 -2.43 4.74; N12 -1.01 -1.01 3.35; C13 -1.60 -0.06 4.32; H14 -0.84 0.66 4.65; H15 -2.00 -0.61 5.20; H16 -2.42 0.48 3.84; C17 -2.05 -1.96 2.89; H18 -2.45 -2.52 3.75; H19 -2.86 -1.40 2.41; H20 -1.64 -2.66 2.16; H21 -1.77 0.72 1.03; H22 0.61 1.17 2.73; Al(s) 0.99 1.44 -0.76; Cu(s) -1.05 -0.10 -0.29; Al(s) 0.62 -1.98 -0.09; Al(s) -2.48 2.03 -0.12"}, "run_times": ["a search for a fragment's poses with the learned potential PET-MAD (94 atoms): 872 s on 16 vCPUs (Intel Xeon).", "relaxations with a learned potential, and not DFT (94 atoms): 35 s on one shared H100.", "rev-vdW-DF2 relaxation of a slab, 7 runs (72 to 94 atoms): 53 to 693 s each on 16 vCPUs (AMD EPYC, Intel Xeon).", "rev-vdW-DF2 single point on a slab, with a search for lower electronic states, 4 runs (72 to 94 atoms): 18 to 807 s each on 16 vCPUs (AMD EPYC, Intel Xeon).", "r²SCAN+rVV10 single point on a slab, with a search for lower electronic states, 2 runs (72 to 94 atoms): 154 to 322 s each on 16 vCPUs (AMD EPYC, Intel Xeon).", "optB88-vdW single point on a slab, with a search for lower electronic states, 2 runs (72 to 94 atoms): 32 to 156 s each on 16 vCPUs (Intel Xeon).", "RPBE single point on a slab, with a search for lower electronic states, 2 runs (72 to 94 atoms): 27 to 38 s each on 16 vCPUs (AMD EPYC).", "rev-vdW-DF2 force constants of an adsorbate by finite differences in the DFT code, 4 runs (94 atoms): 473 to 1,201 s each on 16 vCPUs (Intel Xeon)."]}